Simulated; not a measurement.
{"formula": "LiNpTi2O8", "space_group": "C2/m", "property": "relaxed structure and formation energy", "method": {"name": "r²SCAN", "program": "dft", "known_error": "On compounds of Pa to Cm in our tests, with or without rVV10, it missed over 50 measured formation enthalpies by 0.07 to 0.08 eV per atom and 147 volumes by 2.2% on average."}, "notes": ["A learned potential took the relaxation's first steps, and DFT finished it. No distortion of lower symmetry was looked for, except any that an order of spins or orbitals brings, so the crystal may be unstable against one.", "The values with spin–orbit coupling rest on a further run, with no atom moved. All the others leave it out. With Pa to Cm we haven't tested the coupling's effect on the formation energy against measurement, and it can differ much between functionals and between programs.", "The hull is built from a list of measured and predicted phases of these elements, in the same method. Most of those were relaxed by a learned potential and then loosely by DFT, which in a few left the potential's cell as it was.", "In our tests the cohesive energies of 22 transition metals missed by 0.4 eV per atom on average, and a compound carries its elements' errors in proportion.", "In our tests the cohesive energies of Th to Cm missed by up to 1 eV per atom.", "A label such as O1 counts that element's sites, in the structure's order.", "The formation energy is relative to bcc Li, α-Np, ω-Ti (lower in r²SCAN than its usual form) and O₂ molecules.", "Our list of phases has no other structure of this formula, so none was compared.", "Neptunium has no stable isotope, so this crystal is radioactive.", "Where empty 5f levels set the gap, that in r²SCAN can be far narrower than a hybrid functional's, and we haven't tested it against measurement.", "With spin–orbit coupling a gap in r²SCAN is usually too narrow, so it needn't be nearer the real one than the gap without."], "values": {"formation_energy_eV_per_atom": -2.891, "energy_above_hull_meV_per_atom": 79, "cohesive_energy_eV_per_atom": 6.06, "band_gap_eV": 0.91, "gap_is_direct": false, "least_direct_gap_eV": 0.96, "density_g_per_cm3": 5.62, "volume_Å3_per_atom": 11.52, "magnetic_order": "none", "formation_energy_with_spin_orbit_eV_per_atom": -2.923, "band_gap_with_spin_orbit_eV": 0.73, "least_direct_gap_with_spin_orbit_eV": 0.74, "dimensions_of_bonding": 3, "is_polar": false, "nearest_neighbours_Å": {"Ti–O": 1.84, "Np–O": 1.85, "Li–O": 1.98}, "neighbours": {"Li": "6 O (2 at 1.98 and 4 at 2.16 Å) [LiO₆ octahedron, angles 82 to 98°]", "Np": "6 O (2 at 1.85, 2 at 2.08 and 2 at 2.11 Å, the nearest two 180° apart) [NpO₆ octahedron, uneven bonds]", "Ti": "6 O at 1.84 to 2.29 Å [TiO₆ octahedron, uneven bonds, angles 77 to 100°]", "O1": "2 Ti at 1.86 Å (97° apart) and 1 Li at 2.16 Å", "O2": "2 Ti at 2.07 Å and 1 Np at 2.11 Å", "O3": "1 Np at 1.85 Å, 1 Li at 2.16 Å and 1 Ti at 2.29 Å", "O4": "1 Ti at 1.84 Å, 1 Li at 1.98 Å and 1 Np at 2.08 Å"}, "shortest_distances_of_other_pairs_Å": {"Ti–Ti": 2.79, "Li–Np": 2.99, "Li–Ti": 3.44, "Np–Ti": 3.65}, "lowest_mixture_of_other_formulas": [{"formula": "TiO2", "space_group": "I4_1/amd", "share_of_atoms": 0.5, "formation_energy_eV_per_atom": -3.326, "structure_is_from": "the Materials Project"}, {"formula": "Li2NpO4", "space_group": "Pnma", "share_of_atoms": 0.292, "formation_energy_eV_per_atom": -2.779, "structure_is_by_analogy": true}, {"formula": "NpO3", "space_group": "I4/mcm", "share_of_atoms": 0.167, "formation_energy_eV_per_atom": -2.971, "structure_is_by_analogy": true}, {"formula": "O2", "space_group": "C2/m", "share_of_atoms": 0.042, "formation_energy_eV_per_atom": -0.028, "structure_is_from": "the Materials Project"}], "energy_above_that_mixture_meV_per_atom": 79}, "structure": {"cell": {"a": 6.819, "b": 6.791, "c": 5.975, "beta": 92.11}, "sites": [["Li", "2a", 0, 0, 0], ["Np", "2c", 0, 0, 0.5], ["Ti", "4i", 0.4708, 0, 0.2297], ["O", "4g", 0, 0.3187, 0], ["O", "4h", 0, 0.311, 0.5], ["O", "4i", 0.1949, 0, 0.724], ["O", "4i", 0.2014, 0, 0.247]], "relaxed_in": "r²SCAN", "before_relaxation": {"source": "a calculated one from the Alexandria database", "space_group": "C2/m", "cell": {"a": 6.81, "b": 6.862, "c": 6.06, "beta": 91.48}, "sites": [["Li", "2a", 0, 0, 0], ["Np", "2c", 0, 0, 0.5], ["Ti", "4i", 0.4793, 0, 0.2301], ["O", "4g", 0, 0.3193, 0], ["O", "4h", 0, 0.3086, 0.5], ["O", "4i", 0.1987, 0, 0.7272], ["O", "4i", 0.203, 0, 0.2528]]}}, "notes_on_the_results": {"notes": ["Through its 6 O, Li shares edges with 2 Np, and corners with 8 Ti. Through its 6 O, Np shares edges with 2 Li, and corners with 8 Ti. Through its 6 O, Ti shares edges with 2 Ti, and corners with 4 Li and 4 Np.", "The TiO₂ in the mixture lies 14 meV per atom below its usual form, which is in space group P4_2/mnm (COD 9001681).", "No lower state came from starting with parallel or opposed spins.", "The band gap is indirect, from the zone-boundary point k = (0, 0, 0.5) to the zone-boundary point k = (1, 0, −0.5). The least direct gap lies at the zone-boundary point k = (0, 0, 0.5). Here k is in the reciprocal axes of the conventional cell."]}, "run_times": {"relaxation_and_ground_state": ["The learned potential PET-OMat, first guess at the structure, which DFT may not use (12 atoms): 10 s on 4 vCPUs (AMD EPYC).", "r²SCAN single point, 5 runs (12 atoms): from 10 s (96 k-points, light settings) to 68 s (96 k-points, spin-polarised, light settings) on 4 vCPUs (Intel Xeon), summing to 2.5 min.", "r²SCAN single point (12 atoms, 64 k-points, spin-polarised): 70 s on 16 vCPUs (Intel Xeon).", "r²SCAN relaxation (12 atoms, 144 k-points, 18 steps): 67 s on 16 vCPUs (Intel Xeon).", "r²SCAN single point with band energies (12 atoms, 192 k-points, bands at 242 k-points): 9 s on 16 vCPUs (Intel Xeon).", "r²SCAN single point with band energies (12 atoms, 192 k-points, bands at 15 k-points): 14 s on 4 vCPUs (Intel Xeon).", "r²SCAN+SOC single point with band energies, 2 runs (12 atoms, 96 k-points): 18 s (bands at 10 k-points) and 2.5 min (with a search for the band edges over many further k-points) on 16 vCPUs (Intel Xeon).", "Together these used 95 vCPU-minutes."]}}